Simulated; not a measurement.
{"formula": "Lu5Y11O24", "space_group": "P1", "property": "second-order optical susceptibility", "method": {"name": "r²SCAN perturbation theory to third order, for the electrons at low frequency with the ions held", "program": "The DFT code, with our own scripts for the figures over directions", "known_error": "In our tests on 17 crystals with gaps over 1.5 eV in r²SCAN, a main entry was typically 15% from the one measured with infrared light and at worst 3 times it, in NaNO₂, and small entries were far rougher."}, "notes": ["The response has local fields but no excitons, and keeps r²SCAN's own gap, which is about 4.5 eV on its k-mesh, though a mesh can miss the band edges.", "d is half of χ⁽²⁾, in Voigt's notation with x along a and y in the plane of a and b. Symmetry, and Kleinman's at low frequency, gives the entries that aren't listed, and all change sign in the inverted crystal.", "A powder's d is Kurtz and Perry's root mean square over orientations, which ignores phase matching. The largest d is a size, without its sign.", "Miller's ratio is the powder's d over the cube of the mean linear susceptibility.", "The remaining notes are on the crystal's structure and ground state.", "The gap in r²SCAN is typically 20 to 30% too narrow, by our tests."], "values": {"powder_d_pm_per_V": 0.09, "largest_d_with_pump_and_harmonic_polarised_alike_pm_per_V": 0.14, "light_polarised_for_that_d": "along a", "d_pm_per_V": {"d11": -0.14, "d13": 0.08, "d12": 0.08, "d33": -0.01, "d23": 0.01, "d32": 0.01, "d31": 0.0, "d22": 0.0, "d14": 0.0, "d16": 0.0}, "refractive_indices_for_light_polarised": {"at θ = 45° from z and φ = 19° from x": 1.944, "at θ = 66° from z and φ = −97° from x": 1.945, "at θ = 54° from z and φ = 154° from x": 1.947}, "miller_ratio_pm_per_V": 0.004}, "structure": {"cell": {"a": 9.115, "b": 9.115, "c": 9.115, "alpha": 109.45, "beta": 109.45, "gamma": 109.4}, "sites": [["Lu", "1a", 0, 0, 0], ["Lu", "1a", 0.0328, 0.2825, 0.8169], ["Lu", "1a", 0.2815, 0.8155, 0.0325], ["Lu", "1a", 0.4669, 0.7828, 0.7516], ["Lu", "1a", 0.5298, 0.2812, 0.3147], ["Y", "1a", 0.2167, 0.2501, 0.5328], ["Y", "1a", 0.2493, 0.5306, 0.283], ["Y", "1a", 0.2503, 0.0333, 0.7861], ["Y", "1a", 0.4978, 0.5647, 0.0641], ["Y", "1a", 0.4998, 0.0636, 0.5643], ["Y", "1a", 0.717, 0.7511, 0.5342], ["Y", "1a", 0.7473, 0.0324, 0.2807], ["Y", "1a", 0.7506, 0.5329, 0.7824], ["Y", "1a", 0.782, 0.3127, 0.0326], ["Y", "1a", 0.9677, 0.7827, 0.2491], ["Y", "1a", 0.9994, 0.5007, 0.5035], ["O", "1a", 0.0117, 0.2587, 0.0535], ["O", "1a", 0.0208, 0.5737, 0.2941], ["O", "1a", 0.0229, 0.763, 0.0204], ["O", "1a", 0.2082, 0.7625, 0.7557], ["O", "1a", 0.2177, 0.9899, 0.513], ["O", "1a", 0.2339, 0.5641, 0.0402], ["O", "1a", 0.2641, 0.5053, 0.5282], ["O", "1a", 0.2806, 0.0761, 0.058], ["O", "1a", 0.2895, 0.3028, 0.8152], ["O", "1a", 0.477, 0.486, 0.2706], ["O", "1a", 0.4789, 0.3035, 0.5402], ["O", "1a", 0.4873, 0.8014, 0.512], ["O", "1a", 0.5052, 0.0184, 0.3097], ["O", "1a", 0.5179, 0.7932, 0.0088], ["O", "1a", 0.5205, 0.0599, 0.8253], ["O", "1a", 0.7062, 0.52, 0.0094], ["O", "1a", 0.7186, 0.7767, 0.7992], ["O", "1a", 0.7342, 0.262, 0.2416], ["O", "1a", 0.7602, 0.8047, 0.3249], ["O", "1a", 0.7842, 0.2921, 0.7715], ["O", "1a", 0.7892, 0.5424, 0.5531], ["O", "1a", 0.9763, 0.27, 0.5562], ["O", "1a", 0.9788, 0.0036, 0.7436], ["O", "1a", 0.9885, 0.0451, 0.2478]], "relaxed_in": "r²SCAN", "starting_structure": "a guess, made by putting other elements into another crystal's structure, and relaxing or resizing it with learned potentials"}, "ground_state": {"method": "r²SCAN", "program": "dft", "energy_above_hull_meV_per_atom": 2, "magnetic_order": "none"}, "run_times": {"this_property": ["r²SCAN DFPT Raman tensors and χ⁽²⁾ with their ground state (40 atoms, 2×2×2 k-mesh, further k-points of its own for the field's response): 2.7 min on 16 vCPUs (AMD EPYC)."]}}